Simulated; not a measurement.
{"formula": "CsRbAsH", "space_group": "Cm", "property": "effective masses", "method": {"name": "r²SCAN+rVV10 without spin–orbit coupling or phonons, as the bare bands' conductivity masses, averaged over each edge's carriers at 300 K", "program": "The DFT code and BoltzTraP2 26.3.1", "known_error": "In our tests against HSE06 with spin–orbit coupling, r²SCAN's mean masses were 8% off for the electrons of 12 semiconductors and 13% off for the holes of nine, which were mostly too light."}, "notes": ["A carrier's mass is the harmonic mean over directions.", "The distance to the next band is the least at one k-point, among the states within 0.1 eV of the edge.", "Coordinates of k are in the reciprocal axes of the conventional cell.", "The remaining notes are on the crystal's structure and ground state.", "The gap in r²SCAN+rVV10 is typically 20 to 30% too narrow, by our tests."], "caution": "The crystal's structure or ground state is in some doubt; see the notes after the results.", "values": {"electron_mass_mₑ": 0.29, "electron_masses_by_direction_mₑ": {"along b": 0.22, "at 9° from the normal to the bc plane": 0.28, "at 9° from c": 0.48}, "electron_density_of_states_mass_mₑ": 0.32, "effective_density_of_conduction_states_at_300_K_per_cm3": 4.5e+18, "conduction_bottom_at": "Γ", "distance_to_the_next_conduction_band_eV": 0.7, "hole_mass_mₑ": 1.2, "hole_masses_by_direction_mₑ": {"along b": 0.53, "at 2° from the normal to the bc plane": 2.3, "at 2° from c": 9.7}, "hole_density_of_states_mass_mₑ": 2.7, "effective_density_of_valence_states_at_300_K_per_cm3": 1.1e+20, "valence_top_at": "zone-boundary point k = (1, 0, 0)", "distance_to_the_next_valence_band_eV": 0.5}, "structure": {"cell": {"a": 11.804, "b": 5.053, "c": 4.415, "beta": 110.53}, "sites": [["Cs", "2a", 0, 0, 0], ["Rb", "2a", 0.3092, 0, 0.3129], ["As", "2a", 0.657, 0, 0.6465], ["H", "2a", 0.6693, 0, 1.0067]], "relaxed_in": "r²SCAN+rVV10", "starting_structure": "a calculated one from the Alexandria database"}, "ground_state": {"method": "r²SCAN+rVV10", "program": "dft", "energy_above_hull_meV_per_atom": 39, "magnetic_order": "none"}, "notes_on_the_results": {"notes": ["The remaining notes are on the crystal's structure and ground state.", "The crystal's relaxation moved far from the starting structure.", "The crystal's strongest bonds, judged by their lengths, formed layers before its relaxation, and now form a three-dimensional network."]}, "run_times": {"this_property": ["r²SCAN+rVV10 single point with band energies, 4 runs (4 atoms, 75 k-points): from 13 s (bands at 1 k-point) to 24 s (bands at 288 k-points) on 4 vCPUs (Intel Xeon), summing to 75 s.", "r²SCAN+rVV10 single point with band energies, 2 runs (4 atoms, 75 k-points, bands at 320 k-points): 14 to 15 s each on 16 vCPUs (Intel Xeon).", "BoltzTraP2, band interpolation and Boltzmann transport (4 atoms, 3 bands, 636 irreducible k-points): 7 s on 4 vCPUs (AMD EPYC).", "Together these used 13 vCPU-minutes."]}}